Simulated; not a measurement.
{"formula": "SrCa4Mg", "space_group": "P4/mmm", "property": "relaxed structure and formation energy", "method": {"name": "r²SCAN", "program": "dft", "known_error": "On alloys and other crystals with few anions or none in our tests, it missed measured formation enthalpies by 0.05 eV per atom and volumes by 1.5% on average. Its competing phases and elements may have used any of our builds. Put on one zero, their energies agreed within 0.13 meV per atom in nine of ten, but about one magnetic run in fifty ended in another state."}, "notes": ["A learned potential took the relaxation's first steps, and DFT finished it. No distortion of lower symmetry was looked for, except any that an order of spins or orbitals brings, so the crystal may be unstable against one.", "The hull is built from a list of measured and predicted phases of these elements, in the same method. Most of those were relaxed by a learned potential and then loosely by DFT, which in a few left the potential's cell as it was.", "The states at the Fermi level are averaged over about 0.1 eV.", "A label such as Ca1 counts that element's sites, in the structure's order.", "The formation energy is relative to fcc Sr (ferromagnetic in r²SCAN, unlike the real metal; the moments lower that metal by about 8 meV per Sr atom), fcc Ca and hcp Mg.", "Our list of phases has no other structure of this formula, so none was compared."], "values": {"formation_energy_eV_per_atom": -0.013, "energy_above_hull_meV_per_atom": 22, "cohesive_energy_eV_per_atom": 1.99, "band_gap_eV": 0.0, "states_at_fermi_level_per_eV_per_atom": 1.07, "unenhanced_sommerfeld_coefficient_mJ_per_K2_per_mol_of_atoms": 2.53, "density_g_per_cm3": 1.82, "volume_Å3_per_atom": 41.34, "magnetic_order": "none", "dimensions_of_bonding": 3, "is_polar": false, "nearest_neighbours_Å": {"Ca–Mg": 3.46, "Ca–Ca": 3.78, "Sr–Sr": 4.09}, "neighbours": {"Sr": "4 Sr at 4.09 Å and 8 Ca at 4.10 Å [cuboctahedron]", "Ca1": "4 Mg at 3.46 Å and 9 Ca (1 at 3.78, 4 at 3.89 and 4 at 4.09 Å)", "Ca2": "8 Ca (4 at 3.89 and 4 at 4.09 Å) and 4 Sr at 4.10 Å", "Mg": "8 Ca at 3.46 Å [cube]"}, "lowest_mixture_of_other_formulas": [{"formula": "Ca", "share_of_atoms": 0.5}, {"formula": "CaMg2", "space_group": "P6_3/mmc", "share_of_atoms": 0.25, "formation_energy_eV_per_atom": -0.131, "structure_is_from": "the Materials Project"}, {"formula": "Sr2Ca", "space_group": "P-3m1", "share_of_atoms": 0.25, "formation_energy_eV_per_atom": -0.01, "structure_is_from": "our own calculations"}], "energy_above_that_mixture_meV_per_atom": 22}, "structure": {"cell": {"a": 4.094, "c": 14.799}, "sites": [["Sr", "1a", 0, 0, 0], ["Ca", "2g", 0, 0, 0.3724], ["Ca", "2h", 0.5, 0.5, 0.1966], ["Mg", "1d", 0.5, 0.5, 0.5]], "relaxed_in": "r²SCAN", "before_relaxation": {"source": "a calculated one from the Alexandria database", "space_group": "P4/mmm", "cell": {"a": 4.088, "c": 14.517}, "sites": [["Sr", "1a", 0, 0, 0], ["Ca", "2g", 0, 0, 0.3709], ["Ca", "2h", 0.5, 0.5, 0.196], ["Mg", "1d", 0.5, 0.5, 0.5]]}}, "notes_on_the_results": {"notes": ["The relaxed crystal is itself among the listed phases, one from Alexandria.", "No lower state came from starting with parallel or opposed spins."]}, "run_times": {"relaxation_and_ground_state": ["The learned potential PET-MAD, first guess at the structure, which DFT may not use (6 atoms): 12 s on 4 vCPUs (Intel Xeon).", "r²SCAN single point, 9 runs: from 9 s (6 atoms, 144 k-points, light settings) to 46 s (12 atoms, 72 k-points, spin-polarised, light settings) on 4 vCPUs (Intel Xeon), summing to 3.7 min.", "r²SCAN relaxation (6 atoms, 243 k-points, 7 steps): 36 s on 4 vCPUs (Intel Xeon).", "r²SCAN relaxation (6 atoms, 392 k-points, 8 steps): 16 s on 16 vCPUs (AMD EPYC).", "r²SCAN single point with band energies (6 atoms, 196 k-points, bands at 103 k-points): 23 s on 4 vCPUs (Intel Xeon).", "Together these used 24 vCPU-minutes."]}}